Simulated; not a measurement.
{"formula": "C9H18N4O6", "space_group": "P1", "property": "electric field gradients and quadrupole couplings", "method": {"name": "r²SCAN+rVV10", "program": "dft", "known_error": "In our tests on 74 crystals, 83 quadrupole couplings of various elements lay typically 10% from the measured ones, and within 25% four times in five, though small ones can be far off."}, "notes": ["The gradients are for atoms at rest. Vzz is the tensor's principal value of largest size. A coupling is the size of eQVzz/h, for the isotope's tabulated quadrupole moment Q (Stone, IAEA, INDC(NDS)-0833, 2021). A site's number counts its element's sites in the structure's order.", "Our tests had no ²H, and no ¹⁴N in a molecule. Where water or a CH₃, NH₃ or NH₄ group turns, a measured coupling is an average, and can be far smaller.", "The remaining notes are on the crystal's structure and ground state.", "In a crystal of molecules, the gap in r²SCAN+rVV10 was typically 35 to 45% narrower than by G₀W₀ in our tests."], "caution": "Some of these results are doubtful; see the notes after them.", "values": {"sites": {"C1": {"Vzz_1e21_V_per_m2": 1.0, "asymmetry": 0.7}, "C2": {"Vzz_1e21_V_per_m2": 3.82, "asymmetry": 0.26}, "C3": {"Vzz_1e21_V_per_m2": 3.36, "asymmetry": 0.1}, "C4": {"Vzz_1e21_V_per_m2": 3.33, "asymmetry": 0.33}, "C5": {"Vzz_1e21_V_per_m2": -0.67, "asymmetry": 0.97}, "C6": {"Vzz_1e21_V_per_m2": 4.0, "asymmetry": 0.58}, "C7": {"Vzz_1e21_V_per_m2": 0.83, "asymmetry": 0.56}, "C8": {"Vzz_1e21_V_per_m2": 2.59, "asymmetry": 0.03}, "C9": {"Vzz_1e21_V_per_m2": 3.73, "asymmetry": 0.23}, "H1": {"Vzz_1e21_V_per_m2": 2.6, "asymmetry": 0.1, "isotope": "2H", "quadrupole_coupling_size_MHz": 0.18, "highest_NQR_line_MHz": 0.139}, "H2": {"Vzz_1e21_V_per_m2": 3.12, "asymmetry": 0.23, "isotope": "2H", "quadrupole_coupling_size_MHz": 0.216, "highest_NQR_line_MHz": 0.174}, "H3": {"Vzz_1e21_V_per_m2": 2.7, "asymmetry": 0.04, "isotope": "2H", "quadrupole_coupling_size_MHz": 0.187, "highest_NQR_line_MHz": 0.142}, "H4": {"Vzz_1e21_V_per_m2": 2.67, "asymmetry": 0.05, "isotope": "2H", "quadrupole_coupling_size_MHz": 0.184, "highest_NQR_line_MHz": 0.141}, "H5": {"Vzz_1e21_V_per_m2": 2.59, "asymmetry": 0.05, "isotope": "2H", "quadrupole_coupling_size_MHz": 0.179, "highest_NQR_line_MHz": 0.136}, "H6": {"Vzz_1e21_V_per_m2": 2.64, "asymmetry": 0.07, "isotope": "2H", "quadrupole_coupling_size_MHz": 0.183, "highest_NQR_line_MHz": 0.14}, "H7": {"Vzz_1e21_V_per_m2": 2.73, "asymmetry": 0.04, "isotope": "2H", "quadrupole_coupling_size_MHz": 0.189, "highest_NQR_line_MHz": 0.143}, "H8": {"Vzz_1e21_V_per_m2": 2.69, "asymmetry": 0.05, "isotope": "2H", "quadrupole_coupling_size_MHz": 0.186, "highest_NQR_line_MHz": 0.142}, "H9": {"Vzz_1e21_V_per_m2": 2.07, "asymmetry": 0.03, "isotope": "2H", "quadrupole_coupling_size_MHz": 0.143, "highest_NQR_line_MHz": 0.108}, "H10": {"Vzz_1e21_V_per_m2": 3.12, "asymmetry": 0.21, "isotope": "2H", "quadrupole_coupling_size_MHz": 0.216, "highest_NQR_line_MHz": 0.173}, "H11": {"Vzz_1e21_V_per_m2": 2.85, "asymmetry": 0.23, "isotope": "2H", "quadrupole_coupling_size_MHz": 0.197, "highest_NQR_line_MHz": 0.159}, "H12": {"Vzz_1e21_V_per_m2": 2.72, "asymmetry": 0.04, "isotope": "2H", "quadrupole_coupling_size_MHz": 0.188, "highest_NQR_line_MHz": 0.143}, "H13": {"Vzz_1e21_V_per_m2": 3.04, "asymmetry": 0.21, "isotope": "2H", "quadrupole_coupling_size_MHz": 0.21, "highest_NQR_line_MHz": 0.169}, "H14": {"Vzz_1e21_V_per_m2": 2.61, "asymmetry": 0.05, "isotope": "2H", "quadrupole_coupling_size_MHz": 0.181, "highest_NQR_line_MHz": 0.138}, "H15": {"Vzz_1e21_V_per_m2": 1.12, "asymmetry": 0.45, "isotope": "2H", "quadrupole_coupling_size_MHz": 0.077, "highest_NQR_line_MHz": 0.067}, "H16": {"Vzz_1e21_V_per_m2": 3.55, "asymmetry": 0.15, "isotope": "2H", "quadrupole_coupling_size_MHz": 0.246, "highest_NQR_line_MHz": 0.194}, "H17": {"Vzz_1e21_V_per_m2": 2.74, "asymmetry": 0.02, "isotope": "2H", "quadrupole_coupling_size_MHz": 0.189, "highest_NQR_line_MHz": 0.143}, "H18": {"Vzz_1e21_V_per_m2": 2.64, "asymmetry": 0.03, "isotope": "2H", "quadrupole_coupling_size_MHz": 0.183, "highest_NQR_line_MHz": 0.138}, "O1": {"Vzz_1e21_V_per_m2": 9.57, "asymmetry": 0.99, "isotope": "17O", "quadrupole_coupling_size_MHz": 5.92, "highest_NQR_line_MHz": 1.57}, "O2": {"Vzz_1e21_V_per_m2": -12.2, "asymmetry": 0.56, "isotope": "17O", "quadrupole_coupling_size_MHz": 7.57, "highest_NQR_line_MHz": 2.15}, "O3": {"Vzz_1e21_V_per_m2": -12.6, "asymmetry": 0.41, "isotope": "17O", "quadrupole_coupling_size_MHz": 7.79, "highest_NQR_line_MHz": 2.27}, "O4": {"Vzz_1e21_V_per_m2": 10.5, "asymmetry": 0.05, "isotope": "17O", "quadrupole_coupling_size_MHz": 6.51, "highest_NQR_line_MHz": 1.95}, "O5": {"Vzz_1e21_V_per_m2": -13.4, "asymmetry": 0.42, "isotope": "17O", "quadrupole_coupling_size_MHz": 8.27, "highest_NQR_line_MHz": 2.4}, "O6": {"Vzz_1e21_V_per_m2": -11.9, "asymmetry": 0.6, "isotope": "17O", "quadrupole_coupling_size_MHz": 7.36, "highest_NQR_line_MHz": 2.08}, "N1": {"Vzz_1e21_V_per_m2": -8.78, "asymmetry": 0.33, "Vzz_axis": "at 86° to the line to its nearest atom, an H", "isotope": "14N", "quadrupole_coupling_size_MHz": 4.34, "highest_NQR_line_MHz": 3.62}, "N2": {"Vzz_1e21_V_per_m2": 2.72, "asymmetry": 0.46, "Vzz_axis": "towards a neighbouring C", "isotope": "14N", "quadrupole_coupling_size_MHz": 1.34, "highest_NQR_line_MHz": 1.16}, "N3": {"Vzz_1e21_V_per_m2": -7.68, "asymmetry": 0.44, "Vzz_axis": "at 83° to the line to its nearest atom, an H", "isotope": "14N", "quadrupole_coupling_size_MHz": 3.8, "highest_NQR_line_MHz": 3.27}, "N4": {"Vzz_1e21_V_per_m2": -8.18, "asymmetry": 0.38, "Vzz_axis": "at 87° to the line to its nearest atom, an H", "isotope": "14N", "quadrupole_coupling_size_MHz": 4.04, "highest_NQR_line_MHz": 3.42}}}, "structure": {"cell": {"a": 5.317, "b": 6.51, "c": 10.011, "alpha": 70.14, "beta": 76.62, "gamma": 72.2}, "sites": [["C", "1a", 0, 0, 0], ["C", "1a", 0.0124, 0.497, 0.4966], ["C", "1a", 0.0837, 0.8409, 0.906], ["C", "1a", 0.1708, 0.2041, 0.1261], ["C", "1a", 0.2392, 0.0317, 0.0435], ["C", "1a", 0.53, 0.7433, 0.4716], ["C", "1a", 0.7329, 0.5868, 0.5688], ["C", "1a", 0.7865, 0.2276, 0.3203], ["C", "1a", 0.8396, 0.8049, 0.8693], ["H", "1a", 0.0501, 0.3634, 0.0671], ["H", "1a", 0.1444, 0.0143, 0.3462], ["H", "1a", 0.1553, 0.1078, 0.7233], ["H", "1a", 0.2098, 0.6799, 0.9598], ["H", "1a", 0.2531, 0.8636, 0.6919], ["H", "1a", 0.3558, 0.2357, 0.135], ["H", "1a", 0.3504, 0.8701, 0.1064], ["H", "1a", 0.3768, 0.0901, 0.9475], ["H", "1a", 0.44, 0.929, 0.7779], ["H", "1a", 0.4362, 0.4569, 0.2805], ["H", "1a", 0.5103, 0.2333, 0.5], ["H", "1a", 0.6526, 0.4444, 0.6391], ["H", "1a", 0.6839, 0.467, 0.1319], ["H", "1a", 0.7531, 0.6758, 0.6397], ["H", "1a", 0.8164, 0.7076, 0.3231], ["H", "1a", 0.8257, 0.0577, 0.5316], ["H", "1a", 0.8667, 0.9321, 0.0949], ["H", "1a", 0.8834, 0.1634, 0.9406], ["O", "1a", 0.0644, 0.5705, 0.3606], ["O", "1a", 0.1763, 0.3576, 0.5753], ["O", "1a", 0.298, 0.8202, 0.5202], ["O", "1a", 0.61, 0.7937, 0.3339], ["O", "1a", 0.7381, 0.6493, 0.9513], ["O", "1a", 0.7532, 0.9446, 0.7562], ["N", "1a", 0.0337, 0.1317, 0.2708], ["N", "1a", 0.2423, 0.9398, 0.7692], ["N", "1a", 0.6188, 0.3842, 0.2345], ["N", "1a", 0.6997, 0.1592, 0.4607]], "relaxed_in": "r²SCAN+rVV10", "starting_structure": "a measured one from the Crystallography Open Database"}, "ground_state": {"method": "r²SCAN+rVV10", "program": "dft", "energy_above_hull_meV_per_atom": 102, "magnetic_order": "none"}, "notes_on_the_results": {"notes": ["By Löwdin's projections, N1's p orbital along the axis of Vzz holds 1.64 electrons, and the two across it 1.23 each on average; N3's p orbital along the axis of Vzz holds 1.67 electrons, and the two across it 1.29 each on average; N4's p orbital along the axis of Vzz holds 1.69 electrons, and the two across it 1.29 each on average. These counts move charge from anions to cations, so they compare only between sites with like neighbours, and to about 0.03 electron. In our tests such counts followed large changes of a gradient, but not always those of about 10%.", "Where the asymmetry is near 1, Vzz's sign and axis say little.", "The remaining notes are on the crystal's structure and ground state.", "Its volume ends 5% smaller and its cell's b ends 6% shorter than in the measured structure from which it began. The calculation leaves out thermal and zero-point expansion."]}, "run_times": {"this_property": ["r²SCAN+rVV10 single point with electric field gradients (37 atoms, 144 k-points): 24 s on 16 vCPUs (AMD EPYC).", "r²SCAN+rVV10 single point (37 atoms, 144 k-points): 27 s on 16 vCPUs (AMD EPYC).", "Together these used 14 vCPU-minutes."]}}